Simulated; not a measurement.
{"formula": "SrTaTeO6", "space_group": "P-31c", "property": "relaxed structure and formation energy", "method": {"name": "r²SCAN", "program": "our DFT code", "known_error": "On oxides and halides in our tests, it missed measured formation enthalpies by 0.07 eV per atom and volumes by 1% on average. Its competing phases and elements may have used any of our builds. Put on one zero, their energies agreed within 0.13 meV per atom in nine of ten, but about one magnetic run in fifty ended in another state."}, "notes": ["A learned potential took the relaxation's first steps, and DFT finished it. No distortion of lower symmetry was looked for, except any that an order of spins or orbitals brings, so the crystal may be unstable against one.", "The values with spin–orbit coupling rest on a further run, with no atom moved. All the others leave it out. In our tests on six compounds, our DFT code and VASP differed by 0.01 eV per atom on average in the coupling's effect on the formation energy.", "The hull is built from a list of measured and predicted phases of these elements, in the same method. Most of those were relaxed by a learned potential and then loosely by DFT, which in a few left the potential's cell as it was.", "In our tests the cohesive energies of 22 transition metals missed by 0.4 eV per atom on average, and a compound carries its elements' errors in proportion.", "The states at the Fermi level are averaged over about 0.1 eV.", "Our list of phases has no other structure of this formula, so none was compared."], "caution": "Some of these results are doubtful; see the notes after them.", "structure": {"cell": {"a": 5.409, "c": 10.579}, "sites": [["Sr", "2b", 0, 0, 0], ["Ta", "2c", "1/3", "2/3", 0.25], ["Te", "2d", "2/3", "1/3", 0.25], ["O", "12i", 0.0045, 0.3862, 0.1449]], "relaxed_in": "r²SCAN", "before_relaxation": {"source": "a calculated one from the Alexandria database", "space_group": "P-31c", "cell": {"a": 5.46, "c": 10.731}, "sites": [["Sr", "2b", 0, 0, 0], ["Ta", "2c", "1/3", "2/3", 0.25], ["Te", "2d", "2/3", "1/3", 0.25], ["O", "12i", 0.0061, 0.3861, 0.1451]]}}, "values": {"formation_energy_eV_per_atom": -2.342, "energy_above_hull_meV_per_atom": 145, "cohesive_energy_eV_per_atom": 5.57, "band_gap_eV": 0.0, "states_at_fermi_level_per_eV_per_atom": 0.4, "unenhanced_sommerfeld_coefficient_mJ_per_K2_per_mol_of_atoms": 0.94, "density_g_per_cm3": 6.1, "volume_Å3_per_atom": 14.89, "magnetic_order": "none", "formation_energy_with_spin_orbit_eV_per_atom": -2.332, "band_gap_with_spin_orbit_eV": 0.0, "states_at_fermi_level_with_spin_orbit_per_eV_per_atom": 0.4, "dimensions_of_bonding": 3, "is_polar": false, "nearest_neighbours_Å": {"Ta–O": 2.0, "Te–O": 2.03, "Sr–O": 2.58}, "neighbours": {"Sr": "6 O at 2.58 Å [SrO₆ octahedron]", "Ta": "6 O at 2.00 Å [TaO₆ octahedron, angles 79 to 98°]", "Te": "6 O at 2.03 Å [TeO₆ octahedron, angles 78 to 98°]", "O": "1 Ta at 2.00 Å, 1 Te at 2.03 Å (Ta–O–Te 101°) and 1 Sr at 2.58 Å"}, "lowest_mixture_of_other_formulas": [{"formula": "SrTa2O6", "space_group": "Pnma", "share_of_atoms": 0.5, "formation_energy_eV_per_atom": -3.296, "structure_is_from": "the Materials Project"}, {"formula": "SrTe3O8", "space_group": "P4_2/m", "share_of_atoms": 0.333, "formation_energy_eV_per_atom": -1.535, "structure_is_from": "the Materials Project"}, {"formula": "SrTeO4", "space_group": "Pbcn", "share_of_atoms": 0.167, "formation_energy_eV_per_atom": -1.962, "structure_is_from": "the Materials Project"}], "energy_above_that_mixture_meV_per_atom": 145}, "notes_on_the_results": {"notes": ["Through its 6 O, Sr shares corners with 6 Ta and 6 Te. Through its 6 O, Ta shares edges with 3 Te, and corners with 6 Sr. Through its 6 O, Te shares edges with 3 Ta, and corners with 6 Sr.", "The formation energy is relative to fcc Sr (ferromagnetic in r²SCAN, unlike the real metal; the moments lower that metal by about 8 meV per Sr atom), bcc Ta, trigonal Te and O₂ molecules.", "No lower state came from starting with parallel spins. The relaxation ended with a net 0.44 μB in its cell of 18 atoms, which counts as only a trace, so the final run had no spin.", "By the formula's charges, its Te has a partly filled s shell, so in the real crystal those ions may split into two valences and open a gap. In our tests BaBiO₃, SrBiO₃ and BiO₂ were metals with one Bi site, but had gaps in lower forms with two."]}, "run_times": {"relaxation_and_ground_state": ["The learned potential PET-MAD, first guess at the structure, which DFT may not use (18 atoms): 13 s on 4 vCPUs (AMD EPYC).", "Our DFT code, r²SCAN single point, 2 runs (18 atoms): 11 s (144 k-points, light settings) and 13 s (48 k-points, spin-polarised) on 4 vCPUs (AMD EPYC).", "Our DFT code, r²SCAN single point, 3 runs (18 atoms): from 7 s to 12 s (both of those: 144 k-points, spin-polarised, light settings) on 16 vCPUs (AMD EPYC), summing to 29 s.", "Our DFT code, r²SCAN relaxation, 2 runs (18 atoms, 196 k-points, spin-polarised, 7 steps): 26 to 31 s each on 16 vCPUs (AMD EPYC).", "Our DFT code, r²SCAN single point with band energies (18 atoms, 256 k-points, bands at 123 k-points): 18 s on 16 vCPUs (AMD EPYC).", "Our DFT code, r²SCAN single point with density of states (18 atoms, 75 k-points, 600-point k-mesh for the density of states): 11 s on 16 vCPUs (AMD EPYC).", "Our DFT code, r²SCAN+SOC single point with density of states (18 atoms, 75 k-points, 600-point k-mesh for the density of states): 25 s on 16 vCPUs (AMD EPYC).", "Together these used 40 vCPU-minutes."]}}